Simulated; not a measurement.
{"formula": "Zn2Ti3O8", "space_group": "P4_332", "property": "core-level binding energy in X-ray photoemission", "of": {"line": "O 1s"}, "method": {"name": "HSE06 without the valence electrons' spin–orbit coupling, with a core electron taken out of one atom in a supercell of 52 atoms, and the valence electrons relaxed (ΔSCF)", "program": "dft", "known_error": "In our tests without moments, this calculation in HSE06 missed 25 measured lines of B to Ti by 0.45 eV on average, mostly on the low side."}, "notes": ["The hole leaves the supercell charged. The DFT code adds 0.49 eV for its periodic images, with the electrons' permittivity of 4.9 that it gives in r²SCAN.", "Counted from the valence band's top, an energy tells as much of that top as of the atom's charge, and a spectrum that is counted from the Fermi level would lie higher.", "The sites of O are numbered as the structure lists them, and a value without a site is the mean over its atoms.", "The energies are the calculation's own, with no measured line to set their scale. In the supercell, the DFT code's search for a lower state of the electrons was off. Satellites, vibrations and surfaces are left out.", "The remaining notes are on the crystal's structure and ground state.", "In a wide-gap oxide of Ti, V, Nb, Ta, Mo or W, the gap in r²SCAN is typically 0 to 15% below the measured edge of absorption, by our tests."], "caution": "The crystal's structure or ground state is in some doubt; see the notes after the results.", "values": {"binding_energy_from_the_valence_band_top_eV": 526.37, "binding_energy_from_the_valence_band_top_by_site_eV": {"O1": 526.45, "O2": 526.35}, "counted_from": "the valence band's top"}, "structure": {"cell": {"a": 8.376}, "sites": [["Zn", "8c", 0.2566, 0.2566, 0.2566], ["Ti", "12d", 0.125, 0.3628, 0.8872], ["O", "8c", 0.3917, 0.3917, 0.3917], ["O", "24e", 0.1071, 0.1397, 0.3912]], "relaxed_in": "r²SCAN", "starting_structure": "a calculated one from the Open Quantum Materials Database"}, "ground_state": {"method": "r²SCAN", "program": "dft", "energy_above_hull_meV_per_atom": 0, "magnetic_order": "none"}, "notes_on_the_results": {"notes": ["The same calculation in plain r²SCAN gives a mean of 527.82 eV. Part of that difference is the core's own, and alike in all of the element's crystals.", "The remaining notes are on the crystal's structure and ground state.", "Learned potentials relaxed some other structures of this formula and put them higher, and DFT didn't calculate them, so one may still be lower."]}, "run_times": {"this_property": ["HSE06 single point (52 atoms, 2×2×2 k-mesh): 1.7 min on 16 vCPUs (AMD EPYC).", "r²SCAN DFPT permittivity and Born charges with their ground state (52 atoms, 3×3×3 k-mesh, 4×4×4 k-mesh for the field's response in a reduced basis): 2.4 min on 16 vCPUs (AMD EPYC).", "pydefect, image-charge correction: 1 s on 4 vCPUs (Intel Xeon).", "HSE06 ΔSCF core-level binding energy from a ground state and a spin-polarised core-hole run, 2 runs (52 atoms, 2×2×2 k-mesh): 4.8 to 15 min each on 16 vCPUs (AMD EPYC).", "r²SCAN single point (52 atoms, 2×2×2 k-mesh): 10 s on 4 vCPUs (AMD EPYC).", "r²SCAN ΔSCF core-level binding energy from a ground state and a spin-polarised core-hole run, 2 runs (52 atoms, 2×2×2 k-mesh): 16 to 26 s each on 16 vCPUs (AMD EPYC).", "Together these used 6.5 vCPU-hours."]}}